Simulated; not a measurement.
{"formula": "ZrTaP", "space_group": "Pnma", "property": "relaxed structure and formation energy", "method": {"name": "r²SCAN", "program": "dft", "known_error": "On compounds other than oxides and halides in our tests, it missed measured formation enthalpies by 0.06 eV per atom and volumes by 1.6% on average. Its competing phases and elements may have used any of our builds. Put on one zero, their energies agreed within 0.13 meV per atom in nine of ten, but about one magnetic run in fifty ended in another state."}, "notes": ["A learned potential took the relaxation's first steps, and DFT finished it. No distortion of lower symmetry was looked for, except any that an order of spins or orbitals brings, so the crystal may be unstable against one.", "The values with spin–orbit coupling rest on a further run, with no atom moved. All the others leave it out.", "The hull is built from a list of measured and predicted phases of these elements, in the same method. Most of those were relaxed by a learned potential and then loosely by DFT, which in a few left the potential's cell as it was.", "In our tests the cohesive energies of 22 transition metals missed by 0.4 eV per atom on average, and a compound carries its elements' errors in proportion.", "The states at the Fermi level are averaged over about 0.1 eV.", "The formation energy is relative to ω-Zr (lower in r²SCAN than its usual form), bcc Ta and black P (measured enthalpies usually start from red P or else from white P, which lies higher).", "Our list of phases has no other structure of this formula, so none was compared."], "values": {"formation_energy_eV_per_atom": -1.132, "energy_above_hull_meV_per_atom": 0, "cohesive_energy_eV_per_atom": 6.81, "band_gap_eV": 0.0, "states_at_fermi_level_per_eV_per_atom": 0.45, "unenhanced_sommerfeld_coefficient_mJ_per_K2_per_mol_of_atoms": 1.05, "density_g_per_cm3": 9.9, "volume_Å3_per_atom": 16.96, "magnetic_order": "none", "formation_energy_with_spin_orbit_eV_per_atom": -1.134, "band_gap_with_spin_orbit_eV": 0.0, "states_at_fermi_level_with_spin_orbit_per_eV_per_atom": 0.42, "dimensions_of_bonding": 3, "is_polar": false, "nearest_neighbours_Å": {"Ta–P": 2.54, "Zr–P": 2.71}, "neighbours": {"Zr": "5 P (2 at 2.71, 2 at 2.75 and 1 at 3.04 Å), 6 Ta at 3.02 to 3.33 Å and 6 Zr (2 at 3.35, 2 at 3.56 and 2 at 3.70 Å)", "Ta": "4 P (2 at 2.54, 1 at 2.61 and 1 at 2.68 Å), 4 Ta (2 at 2.80 and 2 at 3.56 Å) and 6 Zr at 3.02 to 3.33 Å", "P": "4 Ta (2 at 2.54, 1 at 2.61 and 1 at 2.68 Å) and 5 Zr (2 at 2.71, 2 at 2.75 and 1 at 3.04 Å)"}, "lowest_mixture_of_other_formulas": [{"formula": "Zr3P2", "space_group": "Pnma", "share_of_atoms": 0.556, "formation_energy_eV_per_atom": -1.387, "structure_is_by_analogy": true}, {"formula": "Ta3P", "space_group": "P4_2/nbc", "share_of_atoms": 0.444, "formation_energy_eV_per_atom": -0.669, "structure_is_from": "the Materials Project"}], "energy_above_that_mixture_meV_per_atom": -64}, "structure": {"cell": {"a": 6.886, "b": 3.562, "c": 8.295}, "sites": [["Zr", "4c", 0.0324, 0.25, 0.1687], ["Ta", "4c", 0.1396, 0.25, 0.5597], ["P", "4c", 0.2634, 0.25, 0.8568]], "relaxed_in": "r²SCAN", "before_relaxation": {"source": "a calculated one, made by putting other elements into a structure from the Materials Project or the Crystallography Open Database and relaxing it with the learned potential PET-OMat", "space_group": "Pnma", "cell": {"a": 6.888, "b": 3.582, "c": 8.297}, "sites": [["Zr", "4c", 0.0331, 0.25, 0.1673], ["Ta", "4c", 0.1396, 0.25, 0.5587], ["P", "4c", 0.2617, 0.25, 0.8576]]}}, "notes_on_the_results": {"notes": ["Through its 5 P, Zr shares edges with 6 Zr and 6 Ta, and corners with 8 Zr (Zr–P–Zr 139 to 140°) and 8 Ta. Through its 4 P, Ta shares edges with 6 Zr and 2 Ta, and corners with 8 Zr and 8 Ta (Ta–P–Ta 89 to 135°).", "The relaxed crystal is itself among the listed phases, one built by analogy with a form of ZrNbP.", "No lower state came from starting with parallel spins."]}, "run_times": {"relaxation_and_ground_state": ["The learned potential PET-MAD, first guess at the structure, which DFT may not use (12 atoms): 9 s on 4 vCPUs (Intel Xeon).", "r²SCAN single point, 5 runs (12 atoms): from 11 s (168 k-points, light settings) to 26 s (168 k-points, spin-polarised, light settings) on 4 vCPUs (AMD EPYC), summing to 1.7 min.", "r²SCAN relaxation (12 atoms, 192 k-points, 7 steps): 14 s on 16 vCPUs (AMD EPYC).", "r²SCAN single point with band energies (12 atoms, 216 k-points, bands at 204 k-points): 10 s on 16 vCPUs (AMD EPYC).", "r²SCAN single point with density of states (12 atoms, 108 k-points, 864-point k-mesh for the density of states): 12 s on 16 vCPUs (AMD EPYC).", "r²SCAN+SOC single point with density of states (12 atoms, 108 k-points, 864-point k-mesh for the density of states): 29 s on 16 vCPUs (AMD EPYC).", "Together these used 25 vCPU-minutes."]}}